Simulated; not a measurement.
{"formula": "Li2BiNpTe4", "space_group": "P2/m", "property": "magnetic ground state among collinear orders", "method": {"name": "r²SCAN+rVV10", "program": "dft", "known_error": "On compounds of Ce, Yb and the actinides in our tests, it told rightly whether a magnet has a net moment or is an antiferromagnet in 29 of 41, and gave moments to 30 of 43 that have no magnetic order."}, "notes": ["The moments are spins alone, and a site's is that within a sphere whose radius is about 0.4 of its atom's shortest bond.", "A label such as Te2 counts that element's sites, in the structure's order.", "The values with spin–orbit coupling rest on a further run, with no atom moved and the spins started along c. All the others leave it out. A small change in an actinide's spin doesn't show that the coupling matters little.", "A partly filled 5f shell has several states in r²SCAN, and a calculation can end in one that is up to 0.1 eV per atom above the lowest, with another gap and another ranking of the magnetic orders.", "The moments on neptunium are the spins alone, without the orbital moment, which opposes the spin and is usually as large or larger. The real moments on neptunium, and their order, may be quite different, or they may vanish.", "The ground state's band edges weren't searched for again with spin–orbit coupling, so its gap with that may be too wide. The ground state's two gaps alone don't show whether spin–orbit coupling has inverted the bands.", "With moments on an open 5f shell, the gap in r²SCAN+rVV10 was typically one to two thirds of HSE06's in our tests, both without spin–orbit coupling, which may narrow them.", "With spin–orbit coupling a gap in r²SCAN+rVV10 is usually too narrow, unless the bands are inverted, so it needn't be nearer the real one than the gap without."], "caution": "Some of these results are doubtful; see the notes after them.", "values": {"magnetic_order": "antiferromagnetic", "kind_of_order_is_decided_in_this_method": true, "net_moment_μB_per_formula_unit": 0.0, "site_moments_μB": {"Np": [3.84, -3.84], "Te2": [0.03, -0.03, 0.0]}, "with_spin_orbit": {"sizes_of_spin_moments_μB": {"Np": 3.69}}, "without_it_on_the_same_k_points": {"sizes_of_spin_moments_μB": {"Np": 3.84}}}, "structure": {"cell": {"a": 7.518, "b": 4.405, "c": 7.616, "beta": 109.85}, "sites": [["Li", "1a", 0, 0, 0], ["Li", "1f", 0, 0.5, 0.5], ["Bi", "1e", 0.5, 0.5, 0], ["Np", "1g", 0.5, 0, 0.5], ["Te", "2m", 0.2371, 0, 0.7476], ["Te", "2n", 0.237, 0.5, 0.2443]], "relaxed_in": "r²SCAN+rVV10", "starting_structure": "a calculated one from the Alexandria database"}, "ground_state": {"method": "r²SCAN+rVV10", "program": "dft", "energy_above_hull_meV_per_atom": 11}, "notes_on_the_results": {"notes": ["By their coarse meshes of k-points, the list's energies can be several meV off.", "Spins are opposed in half of the Np–Np pairs at 4.40 Å. The spins form (012) layers 2.8 Å apart, two up and two down.", "This is the lowest state found from 11 collinear starts. The list's distances and energies, per Np, are from rougher runs with fewer k-points, on the structure relaxed from parallel spins. With the two compared states relaxed and with the full k-points, this state lies 13.1 meV per Np below parallel spins. The list leaves out further states, from +6.8 up."]}}